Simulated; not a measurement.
{"formula": "La3Mo2O10", "space_group": "P1", "property": "surface energy and band edges", "of": {"face": "(1 0 1)", "terminations": ["LaO3, with O at 0.60 Å and MoO at 0.90 Å beneath it as cut", "La, with LaO3 at 1.01 Å beneath it as cut"]}, "method": {"name": "r²SCAN+U (U = 2.7 eV on Mo) on a slab", "program": "dft"}, "notes": ["Those differ slightly, which adds to the error of any difference between the runs, and can by itself fail a check.", "The cut breaks 17.7 La–O (2.41 to 2.78 Å) bonds per nm², for the two new faces together.", "The slab's two sides differ, so its energy and stress are their means, and any pair of numbers is in the order of the terminations.", "With a U, the d or f electrons at a face may have several states, and no other was sought.", "The slab is bare and stoichiometric. A learned potential (PET-OMat) chose its cut.", "The remaining notes are on the crystal's structure and ground state.", "The gap in r²SCAN+U may be too narrow, but a U on Mo or W can also open a gap in a crystal that is really a metal.", "r²SCAN+U can choose the wrong magnetic order, or give one to a crystal that really has none.", "A U can give moments to a compound with one d electron that really has none, as it does the metal SrVO₃, and VO₂, whose ions really pair."], "caution": "Some of these results are doubtful; see the notes after them.", "structure": {"cell": {"a": 5.535, "b": 6.473, "c": 7.043, "alpha": 83.47, "beta": 67.57, "gamma": 67.51}, "sites": [["La", "1a", 0, 0, 0], ["La", "1a", 0.241, 0.4242, 0.2129], ["La", "1a", 0.6198, 0.2162, 0.5927], ["Mo", "1a", 0.439, 0.853, 0.3789], ["Mo", "1a", 0.8017, 0.568, 0.8275], ["O", "1a", 0.106, 0.378, 0.8888], ["O", "1a", 0.1173, 0.0573, 0.3198], ["O", "1a", 0.3616, 0.951, 0.6387], ["O", "1a", 0.3872, 0.5741, 0.4346], ["O", "1a", 0.4366, 0.7033, 0.011], ["O", "1a", 0.5784, 0.1289, 0.2955], ["O", "1a", 0.6661, 0.2959, 0.901], ["O", "1a", 0.8083, 0.7141, 0.1943], ["O", "1a", 0.8521, 0.4982, 0.5742], ["O", "1a", 0.8555, 0.8284, 0.7761]], "relaxed_in": "r²SCAN+U (U = 2.7 eV on Mo)", "starting_structure": "a calculated one from the Alexandria database", "slab": {"atoms": 75, "thickness_A": 23.8, "surface_cell": {"a": 6.47, "b": 7.11, "gamma": 100.7}}}, "values": {"mean_surface_energy_J_per_m2": null, "ionisation_energy_eV": null, "electron_affinity_eV": null}, "ground_state": {"method": "r²SCAN+U", "program": "dft", "energy_above_hull_meV_per_atom": 47, "magnetic_order": "ferromagnetic", "kind_of_order_is_decided_in_this_method": false}, "notes_on_the_results": {"notes": ["As cut, the slab has an electric field inside, from a polar cut or from charge that passes between its sides, and it wasn't relaxed. Another termination of this face needn't have one. Such a field tilts a slab's levels, and makes its energy depend on its thickness. So its figures are unreliable, and none is given as a value.", "The remaining notes are on the crystal's structure and ground state.", "Learned potentials relaxed some other structures of this formula and put them higher, and DFT didn't calculate them, so one may still be lower.", "The magnetic order is undecided, since the lowest states are too close to rank with confidence.", "The gap depends on the order: in r²SCAN+U and on the same k-points, another state, with opposed spins and no net moment, has a gap that is 0.07 eV wider."], "on_the_method": {"known_error": "None applies, since it gives no value."}}, "run_times": {"this_property": ["The learned potential PET-OMat, first guess at the structure, which DFT may not use (15 atoms): 10 s on 4 vCPUs (AMD EPYC).", "The learned potential PET-OMat, screening and relaxations of candidate slabs, 5 runs (at most 96 atoms): from 2.6 min (1 face) to 11 min (17 faces) on 16 vCPUs (AMD EPYC), summing to 22 min.", "r²SCAN+U single point, 21 runs (spin-polarised): from 15 s (15 atoms, 64 k-points) to 9.9 min (150 atoms, 12 k-points, cell with vacuum) on 16 vCPUs (AMD EPYC), summing to 57 min.", "r²SCAN+U single point, 3 runs (spin-polarised, cell with vacuum): from 27 min (75 atoms, 72 k-points) to 2.7 h (150 atoms, 40 k-points) on 32 vCPUs, summing to 3.7 h.", "r²SCAN+U single point, 4 runs (spin-polarised, cell with vacuum): from 13 min (45 atoms, 80 k-points) to 69 min (90 atoms, 54 k-points) on 32 vCPUs, summing to 2.1 h.", "r²SCAN+U single point, 3 runs (spin-polarised, cell with vacuum): from 5.0 min (45 atoms, 12 k-points) to 42 min (75 atoms, 12 k-points) on 16 vCPUs (AMD EPYC), summing to 56 min.", "r²SCAN+U relaxation in a fixed cell (60 atoms, 6 k-points, spin-polarised, cell with vacuum, 9 steps): 20 min on 16 vCPUs (AMD EPYC).", "r²SCAN+U relaxation in a fixed cell, 4 runs (spin-polarised): from 40 s (15 atoms, 64 k-points, 9 steps) to 11 min (90 atoms, 6 k-points, cell with vacuum, 12 steps) on 16 vCPUs (AMD EPYC), summing to 19 min.", "r²SCAN+U relaxation in a fixed cell (150 atoms, 6 k-points, spin-polarised, cell with vacuum, 9 steps): 11 min on 32 vCPUs (AMD EPYC).", "r²SCAN+U single point with band energies, 2 runs (bands at 17 k-points, spin-polarised, cell with vacuum): 7.1 min (90 atoms, 15 k-points) and 18 min (150 atoms, 12 k-points) on 16 vCPUs (AMD EPYC).", "r²SCAN+U single point with band energies (15 atoms, 36 k-points, bands at 1 k-point, spin-polarised): 32 s on 4 vCPUs (AMD EPYC).", "HSE06 single point with band energies (15 atoms, 36 k-points, bands at 4 k-points, spin-polarised): 77 s on 16 vCPUs (AMD EPYC).", "PBEsol+U single point, 2 runs (15 atoms, 12 k-points, spin-polarised): 12 to 13 s each on 4 vCPUs (AMD EPYC).", "PBEsol+U search for the lowest filling of the orbitals (15 atoms, 12 k-points, spin-polarised, light settings): 62 s on 4 vCPUs (AMD EPYC).", "HSE06 single point with band energies (15 atoms, 36 k-points, bands at 4 k-points, spin-polarised): 5.5 min on 16 vCPUs (AMD EPYC).", "HSE06 single point, unfinished (60 atoms, 6 k-points, spin-polarised, cell with vacuum): 13 h on 16 vCPUs (AMD EPYC).", "Together these used 448 vCPU-hours.", "These runs were for 6 cuts of its faces together."]}}